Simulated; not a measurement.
{"formula": "Sr2Zr3O8", "space_group": "C2/m", "property": "point defect", "of": {"defect": "interstitial Zr"}, "method": {"name": "HSE06 supercell at one k-point, with the atoms held where r²SCAN left them after a search in PBEsol, and corrected for its size", "program": "VASP 6.6.1, with our DFT code for the band gap and the permittivities, and pydefect 0.10.1 for the correction"}, "notes": ["Charges from +4 to −2 were calculated, in a supercell of 65 atoms whose images lie 10.0 Å apart. There, at one mean-value k-point, away from Γ, VASP relaxed 21 defect structures with PBEsol, and then, with r²SCAN, the best at each charge that the defect held. A relaxation stops, often at its first step in the second functional, once it is predicted to gain under 4 meV more in the first or 8 meV in the second, and that gain is counted. One that runs out of steps may have up to 50 meV left. The size correction (after Kumagai and Oba) uses a static permittivity of 9.8 to 19.8 by axis.", "Where Zr has a partly filled d or f shell, its levels are less sure, since its structures and spins come from semilocal functionals, and a hybrid too can misplace such a shell.", "Each charge's spin was chosen at a k-point that splits degenerate levels, and in PBEsol unless another came close there, so a higher one may be the true one. Only its likeliest places were calculated, so a lower one may have been missed. Only the nearest neighbours are listed, so longer bonds may be left out.", "The remaining notes are on the crystal's structure and ground state.", "The gap in r²SCAN is typically 20 to 30% too narrow, by our tests."], "caution": "Some of these results are doubtful; see the notes after them.", "values": {"host_band_gap_eV": 5.5, "stable_charges": null, "transition_levels": [{"charges": "+4/+3", "above_valence_band_eV": 3.92, "below_conduction_band_eV": 1.59}, {"charges": "+3/+1", "above_valence_band_eV": null, "below_conduction_band_eV": null}, {"charges": "+1/0", "above_valence_band_eV": 4.86, "below_conduction_band_eV": 0.64}, {"charges": "0/-1", "above_valence_band_eV": 5.2, "below_conduction_band_eV": 0.3}]}, "structure": {"cell": {"a": 11.857, "b": 6.581, "c": 5.492, "beta": 110.93}, "sites": [["Sr", "4i", 0.2801, 0, 0.842], ["Zr", "2a", 0, 0, 0], ["Zr", "4h", 0, 0.2631, 0.5], ["O", "4i", 0.0966, 0, 0.4079], ["O", "4i", 0.3972, 0, 0.5465], ["O", "8j", 0.1037, 0.2163, 0.8916]], "relaxed_in": "r²SCAN", "starting_structure": "a guess, made by putting other elements into a structure that a learned potential had relaxed, and scaling its cell"}, "ground_state": {"method": "r²SCAN", "program": "our DFT code", "energy_above_hull_meV_per_atom": 62, "magnetic_order": "none"}, "notes_on_the_results": {"notes": ["VASP then ran HSE06 on seven of the defect's structures and on the perfect cell, with the atoms held. Those are the states that were stable in r²SCAN or might become so, with any other spin that lay lowest in PBEsol but that neither of the two could hold, and the hybrid hasn't tested any other charge. The valence-band top is the perfect cell's highest level, moved by r²SCAN's step from its k-point to the true top, and the gap of 5.5 eV is HSE06's by our DFT code.", "The study in r²SCAN has these doubts. The closed shell at a charge of +2 came out unstable beside a stable open one, from whose structure it wasn't started. So a lower form or spin of it may have been missed, and its energy and levels aren't settled. The hybrid ran only on its structures, so a level beside a charge of +2 isn't settled here either.", "As the Fermi level rises through the gap, the defect's charge seems to go from +4 to +3, then +1, then 0, then −1. (+4/+3) lies 3.92 eV above the valence-band top and 1.59 eV below the conduction-band bottom. (+3/+1) isn't settled, and came out 4.81 eV above the valence-band top and 0.69 eV below the conduction-band bottom. It takes more than one electron at once (negative U), and there the charge +2 lies 0.19 eV higher. (+1/0) lies 4.86 eV above the valence-band top and 0.64 eV below the conduction-band bottom. (0/−1) lies 5.20 eV above the valence-band top and 0.30 eV below the conduction-band bottom.", "Counting from the valence-band top, the study from r²SCAN's energies, in the same gap, has (+4/+3) at 3.94 eV; (+3/+1) at 4.68 eV; (+1/0) at 4.76 eV; (0/−1) at 5.08 eV. Not all of that study's levels are settled.", "At a charge of +4, it has 6 O at 2.02 to 2.21 Å, and one Sr atom has moved 1.9 Å away from it. At a charge of +3, with one unpaired electron and 76% of the atoms' spin on one Zr, it has 6 O at 2.15 to 2.18 Å. At a charge of +1, with three unpaired electrons and 56% of the atoms' spin on one Zr, it has 6 O at 2.25 to 2.32 Å. At a charge of 0, with two unpaired electrons and 65% of the atoms' spin on one Zr, it has 6 O at 2.29 to 2.39 Å and 1 Sr at 2.80 Å. At a charge of −1, with one unpaired electron and 67% of the atoms' spin on one Zr, it has 6 O at 2.31 to 2.43 Å and 2 Sr at 2.80 Å.", "In r²SCAN another spin lay about as low at a charge of +1. The hybrid may not have been run with that spin, so such a charge may be more stable than it seems here.", "In the study in r²SCAN, the last electron at a charge of −1 is bound hardly more deeply, if at all, than one that traps itself in the perfect crystal, which gains 0.35 eV with its self-interaction avoided. So it may belong or pass to the host, and that charge may not be stable. HSE06 often makes so wide a gap too narrow, by a few tenths of an eV or, in the widest, by over 2 eV, so levels may lie further from one edge or both than is given, and one just inside the true gap may be missed."], "on_the_method": {"known_error": "This sort of defect wasn't checked systematically, but donors' levels deeper than 0.1 eV were 0.3 eV from measured ones on average, and anion vacancies' 0.5 eV."}}, "run_times": {"this_property": ["Our DFT code, r²SCAN single point (13 atoms, 48 k-points): 6 s on 4 vCPUs (AMD EPYC).", "Our DFT code, HSE06 single point with band energies (13 atoms, 30 k-points, bands at 6 k-points): 82 s on 16 vCPUs (AMD EPYC).", "Our DFT code, r²SCAN single point with band energies (13 atoms, 100 k-points, bands at 4 k-points): 10 s on 4 vCPUs (AMD EPYC).", "Our DFT code, r²SCAN DFPT Γ-point phonons, permittivity and Born charges with their ground state (13 atoms, 48 k-points, further k-points of its own for the field's response): 20 s on 16 vCPUs (AMD EPYC).", "pydefect, finite-size charge corrections, 32 runs: 2 to 3 s each on 4 vCPUs (AMD EPYC), summing to 80 s.", "Its runs, timed or not, include those on the perfect crystal, and the semilocal search for the defect's structures."]}}